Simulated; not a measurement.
{"formula": "Ag2CuPSe4", "space_group": "I-4", "property": "infrared spectrum", "method": {"name": "r²SCAN, from the harmonic vibrations at Γ and the Born charges", "program": "dft", "known_error": "In our tests of r²SCAN on 200 measured infrared and Raman lines of 41 crystals, half of the frequencies were within 1.6% and nine in ten within 7%, soft ones worst, but no intensity was compared with a measurement."}, "notes": ["By symmetry, the optical modes are 3A, seen in Raman spectra alone; and 6B + 6E, seen in both Raman and infrared spectra.", "The lines are at their harmonic, transverse frequencies, and a negative one is imaginary. Stability away from Γ wasn't calculated. Intensities are areas, averaged over directions and for a mole of the formula as it's written. A relative one has the largest as 100, and is null where symmetry forbids the line. Brackets give the direction of the field that is absorbed. Only the main shares of the kinetic energy are given. A line with no motion named may still stretch bonds.", "The remaining notes are on the crystal's structure and ground state.", "r²SCAN puts Cu's and Ag's filled d levels too high, so such a compound's gap is typically 0.6 to 1.1 eV too narrow, and can close."], "caution": "Some of these results are doubtful; see the notes after them.", "structure": {"cell": {"a": 5.94, "c": 10.573}, "sites": [["Ag", "2a", 0, 0, 0], ["Ag", "2c", 0, 0.5, 0.25], ["Cu", "2b", 0, 0, 0.5], ["P", "2d", 0, 0.5, 0.75], ["Se", "8g", 0.202, 0.2647, 0.6273]], "relaxed_in": "r²SCAN", "starting_structure": "a calculated one from the Alexandria database"}, "values": {"infrared_active_lines": 12, "strongest_line_cm-1": null}, "ground_state": {"method": "r²SCAN", "program": "dft", "energy_above_hull_meV_per_atom": 13, "magnetic_order": "none"}, "notes_on_the_results": {"notes": ["The response to a field didn't converge with the k-points. The DFT code puts the error of ε∞ at 0.74. So the spectrum's numbers are only as calculated, and none but the number of lines counts as a value.", "The Born charges, as means over directions and each element's atoms, are 1.24 for Ag, 0.95 for Cu, 2.52 for P and −1.49 for Se.", "The lowest frequency is too near zero to tell whether the crystal would distort, since for such a vibration a real one under 20 cm⁻¹ can't be told from an imaginary one.", "The highest longitudinal wave lies at 376 cm⁻¹."]}, "run_times": {"this_property": ["r²SCAN DFPT Γ-point phonons, permittivity and Born charges with their ground state (8 atoms, 200 k-points, 800-point k-mesh for the field's response in a reduced basis): 8.6 min on 16 vCPUs (AMD EPYC).", "r²SCAN DFPT permittivity and Born charges with their ground state (8 atoms, 800 k-points, 2,560-point k-mesh for the field's response in a reduced basis): 21 min on 32 vCPUs (Intel Xeon).", "r²SCAN DFPT Γ-point phonons with their ground state (8 atoms, 800 k-points): 30 min on 16 vCPUs (AMD EPYC).", "Together these used 22 vCPU-hours."]}}